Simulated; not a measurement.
{"formula": "Ca3BiP", "space_group": "Pnma", "property": "large polarons", "method": {"name": "r²SCAN+rVV10, by Fröhlich's model and Feynman's solution of it, from the band masses, the Born charges and the vibrations at Γ, with the response to a field in r²SCAN", "program": "dft", "known_error": "In our tests on six simple semiconductors and halides, the electrons' coupling lay within 20% of the value that follows from measurements in five (listed by Devreese, arXiv:cond-mat/0004497) and was half of it in CuCl (whose measured phonon we took from memory), and holes, edges of d or f bands and compounds of Pb, Bi or Po weren't tested."}, "notes": ["Spin–orbit coupling is left out. Where an edge is made of the levels of Bi, other than s levels, it can change that carrier's mass severalfold, and the other values change with the mass.", "Masses are in electron masses, at the polar phonons' energy from each band edge, and α is the Fröhlich coupling. The model leaves out short-range forces, which can trap a carrier whatever its α.", "The remaining notes are on the crystal's structure and ground state.", "Without spin–orbit coupling, the gap in r²SCAN+rVV10 of a compound of Pb, Bi or Po can be far wider than the real one, as it is in PbTe and Bi₂Te₃.", "With spin–orbit coupling a gap in r²SCAN+rVV10 is usually too narrow, so it needn't be nearer the real one than the gap without."], "caution": "Some of these results are doubtful; see the notes after them.", "values": {"electron_frohlich_coupling": 0.813, "electron_polaron_binding_meV": 18, "electron_polaron_mass_m_e": 0.24, "hole_frohlich_coupling": 1.12, "hole_polaron_binding_meV": 25, "hole_polaron_mass_m_e": 0.58, "mean_longitudinal_polar_phonon_meV": 22}, "structure": {"cell": {"a": 7.785, "b": 10.643, "c": 7.479}, "sites": [["Ca", "4c", 0.0385, 0.25, 0.0992], ["Ca", "8d", 0.1986, 0.0506, 0.6961], ["Bi", "4c", 0.4391, 0.25, 0.9842], ["P", "4a", 0, 0, 0]], "relaxed_in": "r²SCAN+rVV10", "starting_structure": "a calculated one from the Open Quantum Materials Database"}, "ground_state": {"method": "r²SCAN+rVV10", "program": "dft", "energy_above_hull_meV_per_atom": 0, "magnetic_order": "none"}, "notes_on_the_results": {"notes": ["ε∞ is 8.62 and ε₀ is 19.8, and 1/ε∞ − 1/ε₀, as a mean over directions, is 0.0651. The longitudinal polar modes that screen most lie between 9 and 42 meV. One mean stands for them only roughly.", "Electrons, at Γ: the conductivity mass is 0.21, and α uses ⟨√m⟩² = 0.22. Summed over the polar modes, α is 0.81, and with a mean phonon of 22 meV the length √(ħ/2mω) is 28.0 Å. The polaron is bound by 17.8 meV, and its mass is 0.24.", "Holes, at Γ: the conductivity mass is 0.45, and α uses ⟨√m⟩² = 0.46. Summed over the polar modes, α is 1.12, and with a mean phonon of 22 meV the length √(ħ/2mω) is 19.4 Å. The polaron is bound by 25.1 meV, and its mass is 0.58. With the band's anisotropy, the coupling adds to the polaron's mass, to first order, as α = 1.47 would in a round band. By direction and band, the masses run from about 0.14 to 1.1 or more, so one mass stands for them only roughly.", "Each band within 0.12 eV of an edge is calculated out to 0.4 Å⁻¹ from it, and interpolated smoothly between the calculated directions. The conductivity mass is from the carriers' mean squared speed in those bands, by Boltzmann's weights. Their kT is set to two fifths of the phonons' energy, so that a parabolic band's current would be carried at that energy.", "For the coupling and the range of masses, a band is taken as a parabola in each direction, which understates α and the polaron's mass where it flattens further out. Where it doesn't reach the phonons' energy, the parabola is fitted where it comes nearest to that, and is rough. In the coupling, a split-off band counts by its Boltzmann factor at 300 K, or is left out if it's over 0.04 eV away and flat in some direction. A polaron's mass is the conductivity mass times the factor that Feynman's whole solution gives for the ellipsoid that best fits its band.", "With so narrow a calculated gap, ε∞ and a light band's mass can be far off, and the polarons' values with them."]}, "run_times": {"this_property": ["r²SCAN+rVV10 finite-difference Γ-point phonons with their ground state (20 atoms, 36 k-points): 4.3 min on 16 vCPUs (Intel Xeon).", "r²SCAN DFPT permittivity and Born charges with their ground state (20 atoms, 36 k-points, further k-points of its own for the field's response): 1.9 min on 16 vCPUs (AMD EPYC).", "r²SCAN+rVV10 single point with band energies (20 atoms, 3×3×3 k-mesh, bands at 56 k-points): 89 s on 16 vCPUs (Intel Xeon).", "Together these used 2.1 vCPU-hours."]}}